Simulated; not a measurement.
{"formula": "Sc5TaN6", "space_group": "C2/m", "property": "band gap", "method": {"name": "HSE06, without phonons or spin–orbit coupling, but for the values that name the coupling", "program": "dft", "known_error": "In our tests HSE06 closed several narrow gaps, of up to 0.3 eV, and an optical one of 0.75 eV. A zero can also be false where the real crystal has a lower symmetry."}, "notes": ["The calculation keeps the crystal's symmetry, so it could miss a gap that needs orbitals or charges to order, or atoms to pair."], "structure": {"cell": {"a": 5.466, "b": 9.467, "c": 5.465, "beta": 109.48}, "sites": [["Sc", "2a", 0, 0, 0], ["Sc", "4g", 0, 0.3321, 0], ["Sc", "4h", 0, 0.1665, 0.5], ["Ta", "2d", 0, 0.5, 0.5], ["N", "4i", 0.2584, 0, 0.744], ["N", "8j", 0.2429, 0.3384, 0.7435]], "relaxed_in": "r²SCAN", "starting_structure": "a calculated one from the Alexandria database"}, "values": {"band_gap_eV": 0.0, "band_gap_with_spin_orbit_eV": 0.0}, "ground_state": {"method": "r²SCAN", "program": "dft", "energy_above_hull_meV_per_atom": 8, "band_gap_eV": 0.0, "band_gap_with_spin_orbit_eV": 0.0, "magnetic_order": "none"}, "notes_on_the_results": {"notes": ["When HSE06 is made self-consistent with spin–orbit coupling, there is still no gap."]}, "run_times": {"this_property": ["HSE06 single point with band energies (12 atoms, 5×5×5 k-mesh, bands at 8 k-points): 5.4 min on 16 vCPUs (Intel Xeon).", "HSE06 single point (12 atoms, 5×5×5 k-mesh): 70 s on 16 vCPUs (AMD EPYC).", "r²SCAN+SOC single point with band energies (12 atoms, 6×6×6 k-mesh, with a search for the band edges): 3.3 min on 16 vCPUs (Intel Xeon).", "HSE06+SOC single point with band energies (12 atoms, 5×5×5 k-mesh, bands at 3 k-points): 11 min on 16 vCPUs (Intel Xeon).", "Together these used 5.7 vCPU-hours."]}}